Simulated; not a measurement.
{"formula": "Nb3Co5B2", "space_group": "P4/mbm", "property": "plasma frequency and Fermi velocity", "method": {"name": "r²SCAN", "program": "The DFT code and BoltzTraP2 26.3.1", "known_error": "In our tests on 28 metals, its plasma frequencies missed the measured ones by 13% in the median and were mostly too high, most of all in the magnets Fe and FeSn, at 1.7 and 2.6 times the measured."}, "notes": ["BoltzTraP2 interpolated the bands from 1548 irreducible k-points. The sums over the Fermi surface are at 300 K, without spin–orbit coupling. The plasma frequency is Drude's, unscreened. All electrons are taken to have one mean free path λ, which isn't calculated. Correlations that make electrons heavier are left out.", "These are the figures of the magnetic order that is given, and can change much with that order.", "The remaining notes are on the crystal's structure and ground state.", "r²SCAN puts the magnetic metals Cr, Fe and Co too low in energy beside many of their compounds, so one that has been made can seem unstable, most of all where that element is among its competing phases.", "r²SCAN can give a metal moments that are too large, or that the real one lacks, and can choose the wrong order."], "caution": "The crystal's structure or ground state is in some doubt; see the notes after the results.", "structure": {"cell": {"a": 8.859, "c": 2.95}, "sites": [["Nb", "2a", 0, 0, 0], ["Nb", "4g", 0.1767, 0.6767, 0], ["Co", "2c", 0, 0.5, 0.5], ["Co", "8j", 0.0673, 0.2244, 0.5], ["B", "4g", 0.3815, 0.8815, 0]], "relaxed_in": "r²SCAN", "starting_structure": "a calculated one from the Materials Cloud three-dimensional crystals database, as copied in the data set Massive Atomic Diversity"}, "values": {"plasma_frequency_eV": 2.29, "rms_fermi_velocity_1e5_m_per_s": 2.02, "resistivity_times_mean_free_path_1e-16_ohm_m2": 22.6, "lowest_plasma_frequency_eV": 1.89, "highest_plasma_frequency_eV": 2.93, "resistivity_times_mean_free_path_along_best_axis_1e-16_ohm_m2": 14.9, "resistivity_times_mean_free_path_along_worst_axis_1e-16_ohm_m2": 30.5, "spin_polarisation_of_current_percent": 76}, "ground_state": {"method": "r²SCAN", "program": "dft", "energy_above_hull_meV_per_atom": 56, "magnetic_order": "ferromagnetic", "kind_of_order_is_decided_in_this_method": false}, "notes_on_the_results": {"notes": ["The plasma frequency is 1.89 eV in the ab plane and 2.93 along c, with a root mean square of 2.29.", "The resistivity times λ is 30.5 × 10⁻¹⁶ Ω m² in the ab plane and 14.9 along c, with a harmonic mean of 22.6.", "The mean plasma frequency is 2.15 eV for the majority spin and 0.79 eV for the minority spin, which add in squares. In these sums the two spins have 0.51 and 0.06 states per eV and atom, with root-mean-square velocities of 2.01 and 2.13 × 10⁵ m/s. With one relaxation time, the current's spin polarisation is 76%, in favour of the majority spin.", "The remaining notes are on the crystal's structure and ground state.", "The magnetic order is undecided, since the lowest states are too close to rank with confidence."]}, "run_times": {"this_property": ["r²SCAN single point with band energies, 20 runs (20 atoms, 384 k-points, spin-polarised): from 25 s (bands at 160 k-points) to 62 s (bands at 258 k-points) on 16 vCPUs (AMD EPYC), summing to 16 min.", "BoltzTraP2, band interpolation and Boltzmann transport, 5 runs (20 atoms, 22 bands): from 4 s (50 irreducible k-points) to 22 s (1,548 irreducible k-points) on 4 vCPUs (Intel Xeon), summing to 42 s.", "Together these used 4.3 vCPU-hours."]}}